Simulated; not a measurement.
{"formula": "K2BaBiH", "space_group": "P4/mmm", "property": "band gap", "method": {"name": "HSE06, without phonons or spin–orbit coupling, but for the values that name the coupling", "program": "dft", "known_error": "In our tests on 56 compounds of Tl, Pb or Bi, HSE06 without spin–orbit coupling missed the measured gap by 0.5 eV on average, and was usually too wide."}, "notes": ["The change that spin–orbit coupling makes to the gap is from HSE06 made self-consistent with it.", "The gap with the coupling is the one to compare with measurement.", "In our tests on 16 gaps under 4 eV, HSE06 with the coupling was 0.2 eV narrower than measured on average, and it can be 1 eV narrower in an ionic crystal.", "The remaining notes are on the crystal's structure and ground state.", "The ground state's two gaps alone don't show whether spin–orbit coupling has inverted the bands."], "caution": "Some of these results are doubtful; see the notes after them.", "values": {"band_gap_eV": 1.0, "gap_type": "indirect", "valence_top_at": "Γ", "conduction_bottom_at": "A", "least_direct_gap_eV": 1.13, "least_direct_gap_at": "Γ", "band_gap_with_spin_orbit_eV": 0.4, "least_direct_gap_with_spin_orbit_eV": 0.55}, "structure": {"cell": {"a": 5.263, "c": 5.725}, "sites": [["K", "2e", 0, 0.5, 0.5], ["Ba", "1a", 0, 0, 0], ["Bi", "1c", 0.5, 0.5, 0], ["H", "1b", 0, 0, 0.5]], "relaxed_in": "r²SCAN+rVV10", "starting_structure": "a calculated one from the Alexandria database"}, "ground_state": {"method": "r²SCAN+rVV10", "program": "dft", "energy_above_hull_meV_per_atom": 4, "band_gap_eV": 0.76, "band_gap_with_spin_orbit_eV": 0.22, "magnetic_order": "none"}, "notes_on_the_results": {"notes": ["In so narrow a gap the coupling may have inverted the bands, which this calculation doesn't check."]}, "run_times": {"this_property": ["HSE06 single point with band energies (5 atoms, 5×5×5 k-mesh, bands at 2 k-points): 13 s on 16 vCPUs (Intel Xeon).", "HSE06+SOC single point with band energies, 4 runs (5 atoms, 5×5×5 k-mesh): from 66 s (bands at 9 k-points) to 1.8 min (bands at 6 k-points) on 16 vCPUs (Intel Xeon), summing to 5.7 min.", "Together these used 94 vCPU-minutes."]}}